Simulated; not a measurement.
{"property": "XPS core-level shifts at a defect", "host": "monoclinic HfO₂", "formula": "HfO2", "space_group": "P2_1/c", "defect": "Sc on a site of Hf next to an interstitial Cu", "symbol": "Sc_Hf–Cu_i(-2)", "charge": -2, "series": ["Core-level shifts of Cu in monoclinic HfO₂", "Core-level shifts of the host's atoms around a guest on a site of Hf next to an interstitial Cu in monoclinic HfO₂"], "method": "Every value is calculated by DFT, and not measured, in the plane-wave PAW program VASP 6.6.1. The cell has 144 sites, on a lattice from r²SCAN in our DFT code, with one mean-value k-point, a cutoff of 410 eV, a finer grid for the density than usual and the PAW files Cu, Hf_sv_GW, O and Sc_sv. The start is the lowest state of this charge in an earlier search of many sites, shapes and spins, in r²SCAN and HSE06. Its relaxation is in the meta-GGA r²SCAN, as a closed shell. That state's bonds, charges and core levels are used to choose at most three atoms, within 5.5 Å of the defect. On that structure, r²SCAN, the screened hybrid HSE06 and the GGA PBEsol give each one's binding energy as the difference of two total energies (ΔSCF), without and with a whole core hole. Its electron leaves the cell, the valence electrons relax, and the atoms and the other core electrons are held. The hole has no spin, and there is no spin–orbit coupling. Such an energy holds a constant of the PAW file, so only its shift is given, from a reference in the same supercell. Our own code aligns each cell with the perfect one by its far atoms' core levels, and takes out the potential of a charged defect's images, as Kumagai and Oba's point charges (Phys. Rev. B 89, 195205) in the crystal's calculated static permittivity. Bader charges are from critic2, with the smooth valence density summed in the whole density's basins, so they can differ from all-electron ones. The warm-ups start from neutral atoms' density, which in a charged cell draws a harmless warning from VASP's mixer (BRMIX).", "definitions": "A positive shift is to a higher binding energy. It's that between two peaks of one sample, with one Fermi level, in the limit of few defects. A defect that moves the Fermi level also moves all the peaks together, which isn't counted. A charged defect's own potential is counted, with no screening by free carriers or by a nearby defect of the other sign. The initial-state part is from the Kohn–Sham core level in the ground state, and the screening part is the rest, which is negative where the electrons screen the hole better than at the reference. The final state is the one that an SCF with a closed shell reached, and there are no satellites, widths or intensities. Few atoms lie beside a dilute defect, so a shift doesn't show that its peak could be seen. A small v is a vacancy.", "lab_check": "This method missed its lab check, whose mark was a mean miss of 25%. On 36 shifts of a host's atom with one or two known bonds changed, r²SCAN's mean miss was 0.63 eV, or 56% of the measured shifts' mean size (59% in HSE06 and 52% in PBEsol). Of the 34 that were measured at 0.3 eV or more, it gave 33 the right sign and 1 almost no shift, but it gave the smaller shift of Si–H in silicon the wrong sign. All are lines of O, C, Si, Ge or As, so no metal's line was checked, and none was measured at a lone defect in a bulk crystal. They are of the same bond at a surface, at an interface or in a film, where its strain, screening and charge differ. Our shift was too large in 13 of the 14 where our defect was charged (mostly O–H), and too small in 15 of the 22 where it was neutral. On 6 shifts between two forms of a guest, mostly in heavily doped or implanted samples, r²SCAN's mean miss was 2.55 eV (89%), with every sign right. Most of that miss is from two shifts in SiO₂ between forms of opposite charge, which it made about 2.5 times too large.", "known_error": "In our tests in r²SCAN, a cell about twice as large moved 35 shifts at 16 charged defects by a mean 0.02 eV (1.5% of their mean size) and at most 0.08, and 12 shifts at 6 neutral ones by a mean 0.04 eV (6%) and at most 0.15, at a deep defect in silicon. A cutoff of 600 eV with harder PAW files for the light elements moved 20 shifts by a mean 0.01 eV (0.7%). Like atoms' core levels in the perfect cells differ by up to 0.04 eV, and mostly by under 0.01, so a shift of under 0.1 eV means little. Searching 61 defects again, with three times the random moves, found a lower state at 7 of their 183 stable charges (4%).", "lines": [{"line": "Sc 2p", "atom": "Sc1", "which": "the defect's own Sc", "neighbours_in_r²SCAN": "7 O at 2.12 to 2.33 Å and 1 Cu at 2.55 Å", "Bader_charge_in_r²SCAN_e": 2.06, "against": "the line of Sc_Hf(-1) in the same crystal", "no_value": {"r²SCAN": "With the core hole, the far atoms feel about half of the usual charge or less, by a rough test of ours. So unless a filled defect level is only polarised, the valence band may have given the defect much of an electron, leaving a hole spread over the cell, whose energy this cell can't give."}}, {"line": "Cu 2p", "atom": "Cu2", "which": "the defect's own Cu", "neighbours_in_r²SCAN": "4 O at 1.94 to 2.43 Å, 1 Sc at 2.55 Å and 4 Hf at 2.55 to 2.84 Å", "Bader_charge_in_r²SCAN_e": -0.02, "against": "the line of Cu_Hf(-3) in the same crystal", "shift_eV": {"r²SCAN": 2.09, "HSE06": 2.05, "PBEsol": 1.99}, "agreement_between_methods": "The three methods agree on the sign. They span 0.10 eV, or 5% of their mean size.", "parts_in_r²SCAN_eV": {"initial_state": 2.83, "screening": -0.74}, "alignment_and_images_included_in_r²SCAN_eV": 0.33, "reference_sites_in_r²SCAN": [{"neighbours": "4 O at 1.96 to 2.48 Å", "Bader_charge_e": 0.78}]}, {"line": "O 1s", "atom": "O4", "which": "the O whose bonds the defect changes most, or one of several such, which is on or near a site of its own, 2.0 Å from the nearest part of the defect", "neighbours_in_r²SCAN": "1 Cu at 2.00 Å, 2 Hf at 2.11 to 2.12 Å, 1 Sc at 2.12 Å and 1 O at 2.55 Å", "Bader_charge_in_r²SCAN_e": -1.27, "against": "the line of O on the same kind of site in the perfect crystal", "note": "With the hole the far atoms feel only part of the charge that they do of a hole in the perfect crystal (73% in PBEsol). So some charge may have fallen towards that hole, or another final state may lie close by, and this shift is less sure.", "shift_eV": {"r²SCAN": -0.82, "HSE06": -0.86, "PBEsol": -0.72}, "shift_from_the_mean_line_of_all_its_sites_eV": {"r²SCAN": -1.07, "HSE06": -1.12, "PBEsol": -0.95}, "agreement_between_methods": "The three methods agree on the sign. They span 0.14 eV, or 18% of their mean size.", "parts_in_r²SCAN_eV": {"initial_state": -0.38, "screening": -0.44}, "alignment_and_images_included_in_r²SCAN_eV": -0.31, "reference_sites_in_r²SCAN": [{"share": 0.5, "neighbours": "4 Hf at 2.14 to 2.25 Å", "Bader_charge_e": -1.36, "shift_from_the_mean_eV": 0.24}, {"is_this_atom's": true, "share": 0.5, "neighbours": "3 Hf at 2.04 to 2.14 Å", "Bader_charge_e": -1.3, "shift_from_the_mean_eV": -0.24}]}], "structure_in_r²SCAN": {"shape": "One Sc lies on a 7-fold site of Hf, with 7 O at 2.12 to 2.33 Å and 1 Cu at 2.55 Å. One Cu lies between the sites, with 4 O at 1.94 to 2.43 Å, 1 Sc at 2.55 Å and 4 Hf at 2.55 to 2.84 Å. Those two atoms are 2.55 Å apart.", "largest_force_eV_per_Å": 0.02, "triplet_above_the_closed_shell_at_this_structure_and_k_point_eV": 1.47, "nearest_and_most_shifted_atoms": {"columns": "atom, x, y and z (Å from the defect's middle), Bader charge (e), and initial-state shift (eV; Cu 2p, Hf 4f, O 1s and Sc 2p) from its own site in the perfect crystal, or for one of the defect's own atoms from its reference", "rows": ["Sc1 1.203 -0.017 -0.418 +2.06 -0.17", "Cu2 -1.203 0.017 0.418 -0.02 +2.83", "O3 -0.071 1.597 0.357 -1.30 -0.06", "O4 -0.407 -1.324 -0.834 -1.27 -0.38", "O5 2.705 1.187 -1.337 -1.36 -0.46", "O6 0.333 0.694 -2.254 -1.30 -0.52", "O7 2.247 -1.541 -1.558 -1.35 -0.41", "O8 1.735 -1.462 1.121 -1.36 -0.53", "O9 2.242 1.106 1.345 -1.36 -0.51", "O10 -2.441 1.195 -1.297 -1.37 -0.25", "O11 -3.064 1.230 1.403 -1.35 -0.48", "Hf12 -2.297 -0.381 2.686 +2.46 -0.85", "Hf13 -1.843 -2.466 0.214 +2.47 -0.78", "O14 -1.176 -2.073 2.186 -1.30 -0.38", "Hf15 -1.859 2.682 0.151 +2.61 -0.30", "O16 -0.554 0.710 3.020 -1.31 -0.30", "Hf17 -3.968 0.018 -0.242 +2.56 -0.59", "O18 -3.638 -1.507 1.190 -1.36 -0.65", "O19 -5.269 1.527 0.427 -1.30 -0.58", "Hf20 -4.555 2.214 2.360 +2.63 -0.59", "Hf21 -4.498 -2.996 2.341 +2.64 -0.57"]}, "references": {"Cu_Hf(-3)": "One Cu lies 0.73 Å from a 7-fold site of Hf, with 4 O at 1.96 to 2.48 Å.", "Sc_Hf(-1)": "One Sc lies on a 7-fold site of Hf, with 7 O at 2.06 to 2.32 Å."}, "primitive_cell_Å": ["5.1136 0.0000 -0.0068", "0.0000 5.1816 0.0000", "-0.8647 0.0000 5.2237"], "supercell_matrix": [[-1, 2, -1], [1, 2, 1], [2, -1, -1]], "nearest_image_Å": 12.4}, "run_times": ["r²SCAN relaxation in VASP, with core levels and a triplet's single point, 3 runs (144 to 145 atoms): 913 to 3,014 s each on 16 vCPUs (AMD EPYC, Intel Xeon).", "r²SCAN relaxation of the perfect cell in VASP, with core levels (144 atoms): 401 s on 16 vCPUs (AMD EPYC).", "r²SCAN single point in VASP, and its Bader charges in critic2, 4 runs (144 to 145 atoms): 372 to 796 s each on 16 vCPUs (AMD EPYC).", "r²SCAN single points without a core hole and with each, in VASP, from a semilocal warm-up, 4 runs (144 to 145 atoms): 464 to 3,876 s each on 16 vCPUs (AMD EPYC, Intel Xeon).", "HSE06 single point without a core hole, in VASP, from a semilocal warm-up, 3 runs (144 to 145 atoms): 1,545 to 2,326 s each on 16 vCPUs (AMD EPYC).", "HSE06 single point with a core hole, in VASP, from a semilocal warm-up, 5 runs (144 to 145 atoms): 1,078 to 2,003 s each on 16 vCPUs (AMD EPYC, Intel Xeon).", "PBEsol single points without a core hole and with each, in VASP, from a semilocal warm-up, 3 runs (144 to 145 atoms): 318 to 2,333 s each on 16 vCPUs (AMD EPYC).", "PBEsol single point without a core hole, in VASP, from a semilocal warm-up (144 atoms): 178 s on 16 vCPUs (AMD EPYC)."]}